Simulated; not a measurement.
{"formula": "Tl2MnHf2Se6", "space_group": "C2/m", "property": "lattice thermal conductivity", "of": {"temperature_K": 300}, "method": {"name": "the phonons' Boltzmann equation with three-phonon, four-phonon and isotope scattering but none by spins, and wave-like tunnelling between branches, on forces from r²SCAN+rVV10", "program": "The DFT code, phono3py 4.13 and FourPhonon 1.3, with our own scripts for the force constants", "known_error": "In our test of r²SCAN near 300 K on 7 crystals with such strongly damped phonons, it was typically a factor of 1.4 from the measured value, and mostly too low. None of those was a metal or a magnet, or held hydrogen."}, "notes": ["The crystal is taken as perfectly ordered, and any mixing of its elements on one kind of site, as in a solid solution, would usually lower the conductivity, and greatly if their masses differ widely.", "The conductivity is a mean over directions, for the perfect lattice as it is at 0 K, whether or not that survives to this temperature.", "The force constants were fitted to the forces in 64 randomly displaced supercells, with Born charges found by perturbation theory with PBEsol+U, on the crystal as relaxed in that, with a U of 3.9 eV on Mn.", "The strongest bonds set the cubic forces' share, which says little of a loosely held atom.", "The carriers' medians are weighted by the heat that each mode carries, and that of the free path needn't be the product of the other two. These medians follow whichever modes still carry the heat, so more scattering can raise them.", "Branches are counted from the lowest at each wavevector.", "The phonons' mesh has 810 wavevectors, and a listed mode's share of the heat is that of all its equivalent wavevectors together. The modes nearest Γ also stand for the longer waves that the mesh misses, so their shares, and those of the lowest frequencies, depend on the mesh.", "Tunnelling between branches is in the conductivity, and is left out of the shares of the heat and of the medians.", "An element's sites are numbered in the order in which the structure lists them.", "The heat capacity and the diffusivity too are the vibrations' alone.", "Wavevectors q are in the reciprocal axes of the conventional cell. After ≡ comes the shortest equivalent one.", "The vibrations are calculated without spin–orbit coupling, which can shift them with such heavy atoms.", "The remaining notes are on the crystal's structure and ground state.", "Without a U, the gap in r²SCAN+rVV10 of a compound with moments on an open d shell can be several times too narrow.", "r²SCAN+rVV10 can choose the wrong magnetic order, or give one to a crystal that really has none."], "caution": "Some of these results are doubtful; see the notes after them.", "structure": {"cell": {"a": 6.649, "b": 11.492, "c": 8.069, "beta": 105.68}, "sites": [["Tl", "4g", 0, 0.1652, 0], ["Mn", "2c", 0, 0, 0.5], ["Hf", "4h", 0, 0.3324, 0.5], ["Se", "4i", 0.2763, 0, 0.3048], ["Se", "8j", 0.2349, 0.1683, 0.6964]], "relaxed_in": "r²SCAN+rVV10", "starting_structure": "a calculated one from the Alexandria database"}, "values": {"conductivity_W_per_m_K": 0.76, "conductivity_by_axis_W_per_m_K": {"a": 0.93, "b": 0.75, "c": 0.64}, "principal_conductivities_W_per_m_K": [0.6, 0.75, 0.93], "isotopically_pure_conductivity_W_per_m_K": 0.77, "conductivity_in_100_nm_grains_W_per_m_K": 0.62, "conductivity_by_axis_within_one_100_nm_grain_W_per_m_K": {"a": 0.75, "b": 0.62, "c": 0.51}, "frequency_below_which_heat_is_carried_in_100_nm_grains_cm-1": {"50%": 29, "90%": 150}, "percent_of_heat_by_the_lowest_three_branches_in_100_nm_grains": 61, "lattice_thermal_diffusivity_mm2_per_s": 0.51, "isochoric_heat_capacity_MJ_per_m3_K": 1.49, "heat_carriers": {"median_free_path_nm": 16, "median_speed_km_per_s": 1.6, "median_lifetime_ps": 11, "percent_of_heat_capacity_that_carries_half_the_heat": 0.62}, "frequency_below_which_heat_is_carried_cm-1": {"50%": 25, "90%": 102}, "percent_of_heat_by_frequency_cm-1": {"0 to 20": 39, "20 to 40": 32, "40 to 60": 9, "60 to 80": 5, "80 to 100": 5, "100 to 120": 1, "120 to 140": 0, "140 to 160": 2, "160 to 180": 3, "over 180": 4}, "percent_of_heat_by_branch": {"1": 21, "2": 23, "3": 24, "4": 1, "5": 1, "6": 2, "7 to 33": 27}, "modes_that_carry_the_most_heat": [{"branch": 3, "at": "q = (1/9, 0, 0)", "equivalent_wavevectors": 2, "frequency_cm-1": 19, "speed_km_per_s": 3.2, "lifetime_ps": 41, "percent_of_heat": 4.3}, {"branch": 3, "at": "q = (0, 1/5, 0)", "equivalent_wavevectors": 2, "frequency_cm-1": 18, "speed_km_per_s": 2.9, "lifetime_ps": 40, "percent_of_heat": 3.9}, {"branch": 3, "at": "q = (0, 0, 1/9)", "equivalent_wavevectors": 2, "frequency_cm-1": 14, "speed_km_per_s": 3.0, "lifetime_ps": 46, "percent_of_heat": 3.4}, {"branch": 2, "at": "q = (0, 1/5, 1/9)", "equivalent_wavevectors": 4, "frequency_cm-1": 14, "speed_km_per_s": 1.7, "lifetime_ps": 46, "percent_of_heat": 2.4}, {"branch": 1, "at": "q = (0, 1/5, 1/9)", "equivalent_wavevectors": 4, "frequency_cm-1": 13, "speed_km_per_s": 2.0, "lifetime_ps": 30, "percent_of_heat": 2.2}, {"branch": 2, "at": "q = (1/9, 0, −1/9)", "equivalent_wavevectors": 2, "frequency_cm-1": 10, "speed_km_per_s": 1.6, "lifetime_ps": 84, "percent_of_heat": 2.2}, {"branch": 3, "at": "q = (0, 1/5, 1/9)", "equivalent_wavevectors": 4, "frequency_cm-1": 22, "speed_km_per_s": 2.9, "lifetime_ps": 14, "percent_of_heat": 2.0}, {"branch": 3, "at": "q = (1/9, 1/5, −1/9)", "equivalent_wavevectors": 4, "frequency_cm-1": 26, "speed_km_per_s": 2.6, "lifetime_ps": 15, "percent_of_heat": 1.7}], "heat_capacity_weighted_anharmonic_linewidth_percent_of_frequency": 4.2, "cubic_forces_at_classical_thermal_displacements_percent_of_harmonic": 21, "four_phonon_percent_of_heat_carrying_phonons_scattering": 14, "tunnelling_percent_of_conductivity": 18}, "ground_state": {"method": "r²SCAN+rVV10", "program": "dft", "energy_above_hull_meV_per_atom": 10, "magnetic_order": "antiferromagnetic"}, "notes_on_the_results": {"notes": ["The direction of the lowest principal value lies 4° from the normal to a and b.", "The forces are those of the antiferromagnetic state that was calculated, at 0 K. Its spins then have less symmetry than the crystal, so the fit averages the force constants over their domains, and misses the harmonic forces by 0.5%. Heat that the spins carry is left out, and so is their scattering of phonons. That scattering would lower the lattice's part, above all where the spins are disordered. In our test at 300 K, MnF₂, MnO and MnTe, and NiO and Fe₂O₃ with a U, came out at 0.7 to 1.4 times their measured conductivities, but Cr₂O₃ at 3.4 times.", "The conductivity would be 16% higher without four-phonon scattering, and unchanged in the relaxation-time approximation.", "Our own correction for the longest sound waves, which phono3py's mesh samples poorly, gives 12% of the conductivity.", "The grains' walls are taken to scatter every phonon. The conductivity in grains includes 0.14 W/(m K) of tunnelling, which was calculated again with the walls' scattering added to the modes' widths. The values by axis within one grain include tunnelling.", "Tunnelling isn't calculated again for the mean values without four-phonon scattering and with one isotope of each element, but is held at 0.14 W/(m K).", "By the fitted force constants, the lowest optical mode at Γ is 38 cm⁻¹, moving the atoms mostly along b, with 65% of its kinetic energy on Tl, 23% on Hf and 11% on Se; and the lowest mode of the waves that double the cell, at the zone-boundary point q = (1, 0, 0) ≡ (0, 1, 0), is 25 cm⁻¹, with 76% of its kinetic energy on Tl, 13% on Hf and 11% on Se (11% on Se2). Under 40 cm⁻¹ the fit can be off by tens of cm⁻¹, and can hide a weak instability. A mode can be low because its atoms are heavy, so these shares needn't show which atom is held most loosely.", "At 300 K its phonons are strongly damped. Heat then also shifts their frequencies, which is left out, and can change the value by a third or more.", "A separate calculation of its harmonic spectrum, by frozen waves, found no imaginary mode at its own wavevectors."]}, "run_times": {"this_property": ["Drawing of randomly displaced supercells: 2 s on 4 vCPUs (AMD EPYC).", "r²SCAN+rVV10 single point, 68 runs (spin-polarised): from 40 s (88 atoms, 4 k-points) to 4.5 min (110 atoms, 6 k-points) on 16 vCPUs, summing to 2.3 h.", "PBEsol+U single point (22 atoms, 18 k-points, spin-polarised): 37 s on 4 vCPUs (Intel Xeon).", "PBEsol+U relaxation, 2 runs (22 atoms, spin-polarised): 51 s (18 k-points, 6 steps) and 55 s (72 k-points, 3 steps) on 16 vCPUs (Intel Xeon).", "PBEsol+U single point with band energies, 3 runs (22 atoms, 72 k-points, spin-polarised): from 61 s (bands at 15 k-points) to 3.8 min (bands at 142 k-points) on 16 vCPUs (Intel Xeon), summing to 6.2 min.", "PBEsol+U DFPT permittivity and Born charges with their ground state (22 atoms, 48 k-points, further k-points of its own for the field's response, spin-polarised): 6.5 min on 16 vCPUs (AMD EPYC).", "phono3py and FourPhonon, phonon Boltzmann transport with three-phonon scattering and randomly sampled four-phonon processes, after a fit of force constants to given forces (11 atoms, 810 three-phonon q-points): 6.8 min on 16 vCPUs (AMD EPYC).", "Together these used 42 vCPU-hours."]}}